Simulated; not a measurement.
{"formula": "CaFe4(PO4)4", "space_group": "P-1", "property": "Bader charges", "method": {"name": "r²SCAN+U (U = 2.5 eV on Fe), with Bader's analysis of the density", "program": "our DFT code", "known_error": "In our tests on over 100 crystals, our DFT code's and VASP's mean charges of an element differed by 0.01 e in the median, and by about 0.3 e at most, in perchlorates, where our DFT code's match a calculation with all the electrons."}, "notes": ["Sites are numbered by element in the order of the structure's list, and are given only where an element's atoms differ by 0.05 e or more.", "A Bader charge is not an oxidation state: in a salt it's usually smaller, and in an alloy it also counts how the atoms share the space.", "Our own script averages the atoms' charges, and gives any maximum of the density on a bond between two like atoms of a non-metal or metalloid to those atoms.", "The remaining notes are on the crystal's structure and ground state.", "In our tests on oxides, the gap in r²SCAN with a U missed measured ones by 0.5 eV on average, and was about as often too wide as too narrow.", "r²SCAN+U can choose the wrong magnetic order, or give one to a crystal that really has none."], "caution": "The crystal's structure or ground state is in some doubt; see the notes after the results.", "structure": {"cell": {"a": 5.399, "b": 7.735, "c": 8.495, "alpha": 81.94, "beta": 91.22, "gamma": 105.05}, "sites": [["Ca", "1a", 0, 0, 0], ["Fe", "2i", 0.1362, 0.7216, 0.5292], ["Fe", "2i", 0.4305, 0.6779, 0.0393], ["P", "2i", 0.1351, 0.3519, 0.7995], ["P", "2i", 0.2948, 0.1411, 0.316], ["O", "2i", -0.0624, 0.5718, 0.3694], ["O", "2i", 0.1116, 0.7257, 0.0971], ["O", "2i", 0.1925, -0.0549, 0.3935], ["O", "2i", 0.2658, 0.1977, 0.8021], ["O", "2i", 0.0803, 0.2414, 0.3155], ["O", "2i", 0.3273, 0.4971, 0.8764], ["O", "2i", 0.4767, 0.7563, 0.5958], ["O", "2i", 0.3569, 0.1388, 0.1405]], "relaxed_in": "r²SCAN+U (U = 2.5 eV on Fe)", "starting_structure": "a calculated one from the Alexandria database"}, "values": {"mean_charges_e": {"Ca": 1.65, "Fe": 1.76, "P": 3.89, "O": -1.52}, "charges_of_unlike_sites_e": {"Fe1": 2.0, "Fe2": 1.52, "O1": -1.51, "O2": -1.55, "O3": -1.49, "O4": -1.54, "O5": -1.47, "O6": -1.55, "O7": -1.48, "O8": -1.55}, "mean_basin_volumes_Å3": {"Ca": 12.4, "Fe": 10.6, "P": 2.8, "O": 16.7}}, "ground_state": {"method": "r²SCAN+U", "program": "our DFT code", "energy_above_hull_meV_per_atom": 71, "magnetic_order": "antiferromagnetic"}, "notes_on_the_results": {"notes": ["The remaining notes are on the crystal's structure and ground state.", "The crystal's relaxation moved far from the starting structure."]}, "run_times": {"this_property": ["Our DFT code, r²SCAN+U single point with Bader charges (50 atoms, 64 k-points, spin-polarised): 3.6 min on 16 vCPUs (AMD EPYC)."]}}